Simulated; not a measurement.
{"material": "amorphous Si₅₅Y₃₆Mg₉ oxide", "nominal_atomic_percent": {"Mg": 3.3, "O": 63.37, "Si": 20.15, "Y": 13.19}, "how_its_cells_were_made": "The learned potential PET-MAD-S 1.6 cooled 6 melts of about 99 atoms (starting temperature 3800 to 4300 K) at 83 to 95 K/ps, with its pressure corrected to DFT's, to 45% of their starting temperature, and then to 300 K in a few ps. VASP, in r²SCAN+rVV10 without spin, then relaxed each glass's atoms and volume at 0 K. Springs kept the hot anions from pairing. So fast a quench leaves more disorder than a real glass has, and the composition may really crystallise or unmix.", "cell": "Number 3 of 6. One cell's values scatter about the glass's.", "atoms_in_the_cell": {"Mg": 3, "O": 64, "Si": 20, "Y": 14}, "structure": {"method": "A learned potential's quench, last relaxed in r²SCAN+rVV10 by our DFT code.", "cubic_cell_side_angstrom": 11.074, "positions_angstrom": {"Mg": [[7.4, 6.63, 10.35], [7.05, 1.23, 1.78], [4.39, 6.05, 4.68]], "O": [[2.75, 5.3, 1.91], [10.88, 0.92, 3.5], [3.68, 10.13, 1.53], [5.84, 9.96, 7.5], [8.21, 1.59, 6.35], [4.54, 5.74, 6.69], [1.66, 10.11, 10.26], [9.03, 1.79, 1.83], [4.24, 0.53, 8.64], [2.36, 5.96, 4.54], [7.01, 10.78, 0.52], [0.75, 7.89, 5.04], [4.05, 8.32, 8.96], [10.35, 7.44, 7.41], [9.08, 9.66, 1.6], [4.85, 3.62, 8.34], [2.51, 3.51, 4.01], [6.44, 2.79, 0.55], [2.47, 4.08, 7.25], [8.03, 0.57, 3.73], [6.72, 8.84, 2.52], [5.33, 0.88, 2.72], [0.36, 8.61, 0.92], [3.15, 10.3, 6.73], [7.16, 1.1, 8.82], [5.36, 5.24, 1.02], [5.16, 0.71, 5.87], [8.65, 3.27, 8.2], [10.48, 3.72, 0.81], [2.28, 1.35, 5.44], [7.93, 5.01, 0.28], [5.81, 6.57, 9.3], [9.51, 1.94, 10.35], [3.36, 5.67, 9.11], [2.87, 1.4, 2.42], [9.32, 9.18, 5.22], [8.97, 5.52, 4.48], [6.74, 3.46, 5.1], [8.88, 6.23, 9.14], [0.48, 4.64, 3.25], [0.65, 2.81, 8.87], [6.32, 6.08, 4.36], [7.86, 6.51, 6.67], [9.56, 7.21, 2.43], [0.86, 7.65, 9.53], [7.52, 8.41, 10.99], [9.53, 0.5, 8.21], [4.35, 7.1, 2.79], [1.85, 6.95, 7.1], [4.29, 1.04, 0.13], [7.25, 4.24, 2.6], [6.33, 8.8, 5.17], [0.65, 10.37, 5.73], [7.96, 8.55, 8.12], [4.79, 4.23, 3.66], [3.87, 7.11, 0.19], [11.03, 9.36, 3.25], [0.35, 1.09, 0.71], [2.7, 10.22, 4.07], [3.63, 7.92, 5.36], [11.04, 3.7, 6.46], [10.24, 9.74, 9.91], [9.5, 2.91, 4.12], [0.38, 5.29, 8.52]], "Si": [[10.21, 8.61, 2.03], [3.88, 4.78, 7.81], [7.48, 9.36, 1.22], [4.09, 6.17, 1.52], [8.78, 7.18, 7.82], [10.18, 2.14, 0.72], [9.34, 1.45, 3.44], [0.95, 3.9, 7.73], [6.34, 4.51, 3.99], [6.69, 4.3, 1.05], [2.22, 10.81, 5.5], [8.42, 1.67, 7.94], [0.48, 8.97, 10.39], [4.1, 0.66, 1.68], [2.15, 7.27, 5.53], [4.27, 6.88, 9.68], [10.9, 9.22, 4.92], [2.05, 4.88, 3.32], [0.61, 6.87, 8.13], [4.6, 10.96, 7.18]], "Y": [[0.66, 2.69, 4.67], [5.44, 2.14, 9.66], [7.35, 10.75, 5.65], [4.21, 2.17, 4.34], [8.11, 10.19, 9.53], [9.7, 4.24, 9.82], [0.18, 0.77, 9.48], [5.77, 7.74, 7.16], [9.56, 4.94, 2.57], [3.82, 10.06, 10.25], [1.38, 10.88, 2.23], [8.63, 3.99, 5.98], [4.7, 9.06, 3.6], [8.01, 7.45, 4.39]]}}, "density": {"method": "The volume that VASP's r²SCAN+rVV10 gave after the learned potential's quench.", "known_error": "It was 4% from the measured density (root mean square) in 45 oxide glasses and dense films.", "g_per_cm3": 3.55}, "thermal_conductivity": {"method": "Calculated by the harmonic theory of Allen and Feldman, in r²SCAN+rVV10 without spin, by our plane-wave PAW DFT code. That relaxed the cell's atoms again at its volume, to 0.003 eV/Å, and found its force constants by perturbation theory, at 500 eV and Γ. They were interpolated to 4×4×4 wavevectors, with the long-ranged forces of the Born charges. A mode's diffusivity sums its couplings to the others by the heat flux, and we gave that sum's delta function a Gaussian's standard deviation of 1.3 meV, which is four spacings of the lower half of the modes. The modes have Bose–Einstein statistics, and the structure is frozen at every temperature. Anharmonicity, the long free paths of sound waves, any electrons' heat and a film's interfaces are left out.", "known_error": "It usually reads low, and it failed its check on films. For about 55 bulk oxide glasses at room temperature, it gave a median 0.8 of the measured value, and 0.65 to 1.1 for eight in ten. About a quarter of those were measured as diffusivities, which we multiplied by our own heat capacities. For 19 oxide and nitride films the median was 0.8 too, but that range was 0.5 to 1.6, and it predicted the changes between one laboratory's films no better than assuming none. In–Zn and In–Ga–Zn oxides read 0.45 to 0.75, and no oxide of Hf or Zr could be checked. Other temperatures are nearly unchecked, and the cold values can be much lower still, as Si₃N₄'s was at 100 K.", "at_300_k_w_per_m_k": 0.757, "along_x_y_and_z_at_300_k_w_per_m_k": [0.719, 0.753, 0.8], "by_temperature_w_per_m_k": {"100 K": 0.417, "150 K": 0.556, "200 K": 0.647, "250 K": 0.71, "300 K": 0.757, "400 K": 0.821, "500 K": 0.861, "600 K": 0.886}}, "dielectric_response": {"method": "Perturbation theory in r²SCAN+rVV10 by our DFT code, on a shifted 2×2×2 mesh, with the ions' part from the harmonic modes at Γ. One soft mode can dominate that part in a cell.", "known_error": "These weren't themselves checked against measurements. In 356 oxide cells both constants were a median 2% above those of a method in VASP, whose static constant erred by about 25% against measured oxides. That one was 1.6 to 1.8 times too high for five of nine films with much La or Zr, and only 0.4 to 0.6 of the four highest measured constants, those of Nb₂O₅, SrTa₂O₆, LaLuO₃ and a bismuth borate.", "electronic_dielectric_constant": 2.88, "static_dielectric_constant": 8.85, "mean_born_charges_e": {"Mg": 2.02, "O": -1.89, "Si": 3.19, "Y": 3.64}}, "run_times": ["r²SCAN+rVV10 relaxation, perturbation theory with a field and Allen–Feldman sums in our DFT code (101 atoms): 441 s on 16 vCPUs (AMD EPYC)."]}